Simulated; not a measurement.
{"formula": "TeSeF", "space_group": "P-1", "property": "Bader charges", "method": {"name": "r²SCAN+rVV10, with Bader's analysis of the density", "program": "our DFT code", "known_error": "In our tests on over 100 crystals, our DFT code's and VASP's mean charges of an element differed by 0.01 e in the median, and by about 0.3 e at most, in perchlorates, where our DFT code's match a calculation with all the electrons."}, "notes": ["A Bader charge is not an oxidation state: in a salt it's usually smaller, and in an alloy it also counts how the atoms share the space.", "Our own script averages the atoms' charges, and gives any maximum of the density on a bond between two like atoms of a non-metal or metalloid to those atoms.", "Electrons between the atoms, as in an electride, count as an atom's unless the density has a maximum there.", "The values leave out spin–orbit coupling."], "caution": "The crystal's structure or ground state is in some doubt; see the notes after the results.", "structure": {"cell": {"a": 3.737, "b": 6.047, "c": 7.092, "alpha": 109.96, "beta": 103.79, "gamma": 107.13}, "sites": [["Te", "2i", 0.181, 0.0879, 0.2563], ["Se", "2i", 0.5291, 0.2495, 0.7738], ["F", "2i", 0.2758, 0.6605, 0.735]], "relaxed_in": "r²SCAN+rVV10", "starting_structure": "a calculated one from the Alexandria database"}, "values": {"mean_charges_e": {"Te": 1.08, "Se": -0.33, "F": -0.74}, "mean_basin_volumes_Å3": {"Te": 24.1, "Se": 28.1, "F": 14.4}}, "ground_state": {"method": "r²SCAN+rVV10", "program": "our DFT code", "energy_above_hull_meV_per_atom": 126, "magnetic_order": "none"}, "notes_on_the_results": {"notes": ["The remaining notes are on the crystal's structure and ground state.", "The ground state's bands, in r²SCAN+rVV10, touch or overlap only slightly, and that functional can close a real gap."]}, "run_times": {"this_property": ["Our DFT code, r²SCAN+rVV10 single point with Bader charges (6 atoms, 704 k-points): 14 s on 16 vCPUs (AMD EPYC)."]}}